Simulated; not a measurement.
{"formula": "Na3Rh3GeO8", "space_group": "R-3m", "property": "spin–orbit splittings at the band edges", "method": {"name": "r²SCAN with spin–orbit coupling", "program": "dft", "known_error": "In our tests on 11 semiconductors with no atom heavier than tellurium, r²SCAN's split-off energies were typically 5% under the measured ones (in Carrier and Wei, arXiv:cond-mat/0403409), while its gaps are usually too narrow, and its spin splittings have had only one test against measurement (Sakano et al., arXiv:1205.3005)."}, "notes": ["The bands, and so the gap, were made self-consistent with spin–orbit coupling, with no atom moved.", "The crystal has an inversion, which with time reversal keeps every level twofold, so no band's spins are split.", "Coordinates of k are in the reciprocal axes of the conventional cell.", "The remaining notes are on the crystal's structure and ground state.", "In our tests on compounds of Rh, Ir, Pd, Pt or Au with oxygen or a halogen, the gap in r²SCAN was typically 30 to 50% narrower than HSE06's, which may itself be too wide."], "structure": {"cell": {"a": 6.056, "c": 16.015}, "sites": [["Na", "9d", 0.5, 0, 0.5], ["Rh", "9e", 0.5, 0, 0], ["Ge", "3a", 0, 0, 0], ["O", "6c", 0, 0, 0.2666], ["O", "18h", 0.1559, 0.8441, 0.0633]], "relaxed_in": "r²SCAN", "starting_structure": "a calculated one from the Alexandria database"}, "values": {"r²SCAN_gap_without_the_coupling_eV": 1.68, "r²SCAN_gap_with_the_coupling_eV": 1.68, "valence_top_at": "zone-boundary point k = (0, 0.5, 1)", "conduction_bottom_at": "zone-boundary point k = (0, 0.5, 1)", "valence_spin_splitting_meV": 0, "valence_spin_splitting_coefficient_α_eV_Å": 0, "conduction_spin_splitting_meV": 0, "conduction_spin_splitting_coefficient_α_eV_Å": 0}, "ground_state": {"method": "r²SCAN", "program": "dft", "energy_above_hull_meV_per_atom": 1, "magnetic_order": "none"}, "notes_on_the_results": {"notes": ["Without the coupling, neither edge is a threefold level that lies clear of the other bands, so no split-off energy is given."]}, "run_times": {"this_property": ["r²SCAN+SOC single point with band energies (15 atoms, 4×4×4 k-mesh, with a search for the band edges over many further k-points): 14 s on 16 vCPUs (Intel Xeon)."]}}